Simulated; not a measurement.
{"formula": "Bi2O2IBr", "space_group": "P4mm", "property": "refractive index and optical absorption", "method": {"name": "r²SCAN+rVV10 by independent particles, moved to HSE06's gap, without excitons, local fields, phonons or spin–orbit coupling", "program": "dft", "known_error": "In our tests on 54 crystals with direct gaps over 1.2 eV, it missed the refractive index measured below the gap by 3% on average, while Abbe numbers were about a quarter too high, and absorption near the edge was often only half the measured."}, "notes": ["Local fields would lower the index and the absorption most for light polarised perpendicular to its layers. In our tests on four layered semiconductors, that index less the one within the layers was 0.2 to 0.6 too high, so a large birefringence may be half the real one, and a small one many times too small or of the wrong sign. If p, d or f levels of Bi and I form a band edge, spin–orbit coupling mixes them, which can brighten a weak or forbidden transition, though not one that parity forbids, and can shrink the spread between polarisations.", "The onsets share the error of HSE06's gap. In our tests on 56 compounds of Tl, Pb or Bi, HSE06 without spin–orbit coupling missed the measured gap by 0.5 eV on average, and was usually too wide.", "The remaining notes are on the crystal's structure and ground state.", "The gap in r²SCAN+rVV10 is typically 20 to 30% too narrow, by our tests.", "With spin–orbit coupling a gap in r²SCAN+rVV10 is usually too narrow, so it needn't be nearer the real one than the gap without."], "caution": "Some of these results are doubtful; see the notes after them.", "structure": {"cell": {"a": 3.953, "c": 8.73}, "sites": [["Bi", "1a", 0, 0, 0], ["Bi", "1b", 0.5, 0.5, 0.2823], ["O", "2c", 0.5, 0, 0.1408], ["I", "1a", 0, 0, 0.4939], ["Br", "1b", 0.5, 0.5, 0.8224]], "relaxed_in": "r²SCAN+rVV10", "starting_structure": "a calculated one, made by putting other elements into a structure from the Materials Project or the Crystallography Open Database and relaxing it with the learned potential PET-OMat"}, "values": {"refractive_index_at_long_wavelengths": 2.55, "electronic_permittivity": 6.48, "refractive_index_at_589_nm": 2.7, "refractive_index_at_589_nm_by_polarisation": {"across c": 2.79, "along c": 2.53}, "birefringence_at_long_wavelengths": 0.213, "birefringence_at_589_nm": 0.259, "abbe_number": null, "onset_of_direct_absorption_at_1_per_μm_eV": 2.99, "onset_above_band_gap_eV": 0.68, "onset_of_direct_absorption_at_10_per_μm_eV": 3.86, "direct_absorption_at_589_nm_per_μm": 0, "efficiency_of_an_ideal_solar_cell_0.5_μm_thick_by_direct_absorption_percent": 3.7}, "ground_state": {"method": "r²SCAN+rVV10", "program": "dft", "energy_above_hull_meV_per_atom": 4, "magnetic_order": "none"}, "notes_on_the_results": {"notes": ["Every transition is moved up by 0.49 eV, which makes the least direct gap 2.81 eV, as in HSE06. The band gap in HSE06 is 2.31 eV, and without phonons nothing is absorbed between the two.", "The transition across r²SCAN+rVV10's least direct gap, at Z, is weak: its Kane energy 2|p|²/m is 0.30 eV, as a mean over polarisations (0.45 across c and 0.00 along c). That is summed over the 2 transitions within about 0.03 eV of the lowest. The first transition at that point whose mean Kane energy is 1 eV or more lies 0.65 eV higher.", "Some polarisation reaches 1 per μm at 2.95 eV, and at 3.32 eV all of them do, a spread of 0.37 eV. By axis, it is first reached at 2.95 eV across c and 3.32 eV along c. In between, the strongest absorption falls back to 2.0 per μm, at 3.32 eV.", "Up to 10 eV, the mean ε₂, smoothed by 0.1 eV, has a peak of 14 at 5.7 eV.", "The mean index rises by 0.1360 from 656 to 486 nm, for an Abbe number of 12.5, which doesn't count, since with phonons the crystal would absorb some of that light across its indirect gap.", "Sunlight (AM1.5G) offers 8.8 mA/cm² above the band gap of 2.31 eV, of which a film 500 nm thick on a mirror, with no reflection at its front, absorbs 2.0 by direct transitions. With only the radiative loss of a perfect absorber with that gap, a film's efficiency would be 3.7%. With so indirect a gap a real film also absorbs with a phonon's help, as silicon does, and could be far more efficient.", "Spin–orbit coupling, which is left out, narrows the least direct gap by 0.68 eV, and may move the onsets by as much. A solar cell's efficiency could be far from this one."]}, "run_times": {"this_property": ["HSE06 single point (6 atoms, 64 k-points): 13 s on 16 vCPUs (Intel Xeon).", "r²SCAN+rVV10 single point with independent-particle optics (6 atoms, 128 k-points, 60 bands, k·p interpolation between the k-points): 27 s on 4 vCPUs (AMD EPYC).", "r²SCAN+rVV10 single point with independent-particle optics (6 atoms, 128 k-points, 1 k-point for the optics, 11 empty bands): 13 s on 4 vCPUs (AMD EPYC).", "Together these used 6.1 vCPU-minutes."]}}